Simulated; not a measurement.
{"formula": "Cr3Pd2", "space_group": "C2/m", "property": "electric field gradients and quadrupole couplings", "method": {"name": "r²SCAN", "program": "our DFT code", "known_error": "In our tests on 74 crystals, none a known magnet or with a U, 83 quadrupole couplings lay typically 10% from the measured ones, but small ones can be far off, and in four salts with nearly degenerate d orbitals Fe's Mössbauer splittings were mostly 1.6 to 3 times too large."}, "notes": ["The gradients are for atoms at rest. Vzz is the tensor's principal value of largest size. A coupling is the size of eQVzz/h, for the isotope's tabulated quadrupole moment Q (Stone, IAEA, INDC(NDS)-0833, 2021). A site's number counts its element's sites in the structure's order.", "The gradient at Pd is what is left of large parts that cancel. In our repeats of gradients over 0.3 × 10²¹ V/m² that passed our other checks, our DFT code's and VASP's sizes differed by over a quarter at 3 of 36 sites of Pd and 12 of 55 of Pt.", "The gradients are those of the magnetic state, whose order, uneven filling of the orbitals or slight distortion can give a site a gradient or an asymmetry that the structure's symmetry forbids. Where it makes a site's atoms differ, the largest is given. An NQR line leaves out the hyperfine field of that order, which would split it.", "The remaining notes are on the crystal's structure and ground state.", "r²SCAN puts the magnetic metals Cr, Fe and Co too low in energy beside many of their compounds, so one that has been made can seem unstable, most of all where that element is among its competing phases.", "r²SCAN can give a metal moments that are too large, or that the real one lacks, and can choose the wrong order.", "r²SCAN's large moments on Cr made several metals' volumes over 5% too large in our tests."], "caution": "Some of these results are doubtful; see the notes after them.", "values": {"sites": {"Cr1": {"Vzz_1e21_V_per_m2": 1.58, "asymmetry": 0.79, "Vzz_axis": "at 58° to its shortest bond (to Cr)", "isotope": "53Cr", "quadrupole_coupling_size_MHz": 5.75, "highest_NQR_line_MHz": 3.16}, "Cr2": {"Vzz_1e21_V_per_m2": -1.1, "asymmetry": 0.58, "Vzz_axis": "along b", "isotope": "53Cr", "quadrupole_coupling_size_MHz": 3.99, "highest_NQR_line_MHz": 2.1}, "Pd": {"Vzz_1e21_V_per_m2": -3.73, "asymmetry": 0.98, "isotope": "105Pd", "quadrupole_coupling_size_MHz": 59.6, "highest_NQR_line_MHz": 15.8}}}, "structure": {"cell": {"a": 13.333, "b": 4.02, "c": 2.706, "beta": 95.54}, "sites": [["Cr", "2a", 0, 0, 0], ["Cr", "4i", 0.4031, 0, 0.3141], ["Pd", "4i", 0.1958, 0, 0.2222]], "relaxed_in": "r²SCAN", "starting_structure": "a calculated one from the Open Quantum Materials Database"}, "ground_state": {"method": "r²SCAN", "program": "our DFT code", "energy_above_hull_meV_per_atom": 93, "magnetic_order": "antiferromagnetic"}, "notes_on_the_results": {"notes": ["By Löwdin's projections, Cr1's d orbitals hold 5.03 electrons, and dxy + dx²−y² − (dxz + dyz)/2 − dz² is −0.07, with z along the axis of Vzz; Cr2's d orbitals hold 4.98 electrons, and dxy + dx²−y² − (dxz + dyz)/2 − dz² is −0.01, with z along the axis of Vzz. These counts move charge from anions to cations, so they compare only between sites with like neighbours, and to about 0.03 electron. A positive imbalance makes Vzz more positive, but uneven p orbitals, which aren't counted, often outweigh it.", "At Pd, a coarser mesh of k-points may change the gradient by up to a quarter, or by 0.04 × 10²¹ V/m² where it is small.", "Where the asymmetry is near 1, Vzz's sign and axis say little.", "The remaining notes are on the crystal's structure and ground state.", "The crystal's relaxation began in space group I4/mmm with 5 atoms in the primitive cell, and didn't keep that symmetry."]}, "run_times": {"this_property": ["Our DFT code, r²SCAN single point with electric field gradients, 2 runs (10 atoms, spin-polarised): 2.4 min (3,000 k-points) and 2.6 min (1,440 k-points) on 16 vCPUs (Intel Xeon).", "Our DFT code, r²SCAN single point (10 atoms, 640 k-points, spin-polarised): 2.2 min on 4 vCPUs (Intel Xeon).", "Together these used 88 vCPU-minutes."]}}